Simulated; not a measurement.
{"formula": "Sc2Zr3Ru2", "space_group": "C2/m", "property": "plasma frequency and Fermi velocity", "method": {"name": "r²SCAN", "program": "The DFT code and BoltzTraP2 26.3.1", "known_error": "In our tests on 28 metals, its plasma frequencies missed the measured ones by 13% in the median and were mostly too high, most of all in the magnets Fe and FeSn, at 1.7 and 2.6 times the measured."}, "notes": ["BoltzTraP2 interpolated the bands from 2886 irreducible k-points. The sums over the Fermi surface are at 300 K, without spin–orbit coupling. The plasma frequency is Drude's, unscreened. All electrons are taken to have one mean free path λ, which isn't calculated. Correlations that make electrons heavier are left out."], "values": {"plasma_frequency_eV": 2.69, "rms_fermi_velocity_1e5_m_per_s": 2.42, "resistivity_times_mean_free_path_1e-16_ohm_m2": 17.6, "lowest_plasma_frequency_eV": 1.96, "highest_plasma_frequency_eV": 3.04, "resistivity_times_mean_free_path_along_best_axis_1e-16_ohm_m2": 13.7, "resistivity_times_mean_free_path_along_worst_axis_1e-16_ohm_m2": 30.9}, "structure": {"cell": {"a": 11.312, "b": 3.384, "c": 8.51, "beta": 116.85}, "sites": [["Sc", "4i", 0.3457, 0, 0.1851], ["Zr", "2a", 0, 0, 0], ["Zr", "4i", 0.1143, 0, 0.4383], ["Ru", "4i", 0.3208, 0, 0.756]], "relaxed_in": "r²SCAN", "starting_structure": "a calculated one from the Alexandria database"}, "ground_state": {"method": "r²SCAN", "program": "dft", "energy_above_hull_meV_per_atom": 77, "magnetic_order": "none"}, "notes_on_the_results": {"notes": ["The plasma frequency is 3.04 eV at 14° from the normal to the ab plane, 2.95 along b and 1.96 at 14° from a, with a root mean square of 2.69. On their own k-mesh, these sums have 0.99 states per eV and atom at the Fermi level.", "The resistivity times λ is 13.7 × 10⁻¹⁶ Ω m² at 17° from the normal to the ab plane, 15.5 along b and 30.9 at 17° from a, with a harmonic mean of 17.6."]}, "run_times": {"this_property": ["r²SCAN single point with band energies, 8 runs (7 atoms, 300 k-points): from 9 s (bands at 137 k-points) to 24 s (bands at 1,443 k-points) on 16 vCPUs, summing to 2.1 min.", "BoltzTraP2, band interpolation and Boltzmann transport, 4 runs (7 atoms, 7 bands): from 3 s (137 irreducible k-points) to 36 s (2,886 irreducible k-points) on 4 vCPUs (Intel Xeon), summing to 48 s.", "Together these used 37 vCPU-minutes."]}}